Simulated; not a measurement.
{"molecule": "TaCl4(NEt2)", "what": "The cross section and rate for the ionisation of tetrachloro(diethylamido)tantalum by electrons, with its polarisability, in the gas", "formula": "C4H10Cl4NTa", "ligands": {"NEt2": "diethylamido"}, "about": "Each species is calculated as one molecule in vacuum, in its lowest form found. Molecules are chosen to fill series, and some have never been made.", "series": ["The ions of TaCl4X, in the gas", "The ions of TaClₙ(NEt2), in the gas"], "method": {"structure": "The lowest form found of the neutral, a singlet, from starts that the learned potential OrbMol-v2 proposed. It was relaxed in ωB97X-D3(BJ), in PySCF.", "cross_section": "The binary-encounter-Bethe (BEB) model of Kim and Rudd (Phys. Rev. A 50, 3954), a formula with no fitted constant, on the binding and kinetic energies of Hartree–Fock orbitals from PySCF 2.15.1. Those are in def2-TZVP. The level with the largest share (96%) of the orbital that ωB97X-D3(BJ)'s ion lacks is moved to ωB97M-V's vertical ionisation energy, as is any that lies above that, and the others keep Hartree–Fock's energies, which are often too deep. The rates depend strongly on those levels, so they're rougher than the peak. It's the total over all the ions that a collision gives, but leaves out excitation followed by autoionisation. Orbitals of like energies are listed together. Atoms beyond Ne have that basis uncontracted, and SBKJC core potentials, after Huo and Kim (Chem. Phys. Lett. 319, 576). Ionisation from those cores is left out.", "on_G₀W₀'s_levels": "The same sum, on ωB97X-D3(BJ)'s orbitals in that basis, with their binding energies from PySCF's G₀W₀ (density-fitted, by analytic continuation), and with no level moved. Each estimates a band of the photoelectron spectrum, without spin–orbit coupling, though beyond about 20 eV a real band often breaks up into satellites. Levels that DFT puts deeper than 40 eV only keep DFT's energies, and are marked so. A level's make-up is Löwdin's, in the free atoms' orbitals.", "dipole_and_polarisability": "ωB97M-V without its VV10 term, in PySCF, with all electrons in x2c-TZVPPall and diffuse functions. The polarisability is the electronic part alone, from the dipole in small static fields."}, "checks_against_measurements": ["On 1 measured peak cross section of a transition metal's compound, BEB on Hartree–Fock's levels is off by 0.30 Å² (2.0%), but that is too few to judge. BEB on G₀W₀'s levels is off by 9.7%.", "The rates, and the cross sections away from the peak, aren't checked.", "On 23 measured first photoelectron bands of transition metals' compounds (mostly closed shells), G₀W₀ is off by a mean of 0.25 eV (2.6%) and at most 0.7 eV, which passes the limit of 5% that was set beforehand. Their deeper levels aren't checked.", "On 16 measured polarisabilities (of hydrides, halides, three metallocenes and OsO4), ωB97M-V is off by a mean of 0.31 Å³ (3.6%), which passes the limit of 6% that was set beforehand, as do its trends. It had no case like this one, so this counts as unchecked."], "vertical_ionisation_energy_eV": {"ωB97M-V": 9.6, "PBE0-D3(BJ)": 9.34, "r²SCAN-D4": 9.14, "B2GP-PLYP-D3(BJ)": 9.61}, "Hartree–Fock_orbitals_[binding_eV,kinetic_eV,electrons]": [[11.0, 39.2, 2, "moved to the ionisation energy"], [11.4, 26.1, 2], [12.2, 25.0, 6], [12.9, 24.1, 2], [13.1, 29.0, 2], [13.2, 25.5, 2], [13.9, 26.4, 4], [14.3, 27.5, 4], [14.7, 21.2, 2], [14.8, 28.6, 2], [14.8, 34.7, 2], [15.1, 27.5, 4], [15.6, 23.8, 2], [16.6, 29.3, 4], [16.7, 34.8, 2], [18.7, 28.8, 2], [19.2, 28.3, 2], [22.2, 38.4, 2], [24.5, 34.9, 2], [27.1, 39.6, 2], [28.9, 26.3, 4], [29.2, 15.9, 4], [29.9, 14.4, 2], [33.8, 47.0, 2], [53.0, 46.5, 6], [92.0, 36.2, 2], [306.7, 435.9, 8], [424.8, 601.9, 2]], "BEB_cross_section_Å²": {"10 eV": 0.0494, "12 eV": 0.372, "15 eV": 2.58, "20 eV": 8.96, "30 eV": 18.1, "50 eV": 25.9, "70 eV": 27.6, "100 eV": 26.9, "200 eV": 21.3, "500 eV": 12.4, "1000 eV": 7.53}, "its_peak": {"eV": 75, "Å²": 27.6}, "BEB_rate_coefficient_for_Maxwellian_electrons_m³_per_s": {"kT = 2 eV": {"value": 4e-16, "with_the_methods'_highest_and_lowest_ionisation_energies": [4e-16, 4.5e-16]}, "kT = 3 eV": {"value": 4e-15, "with_the_methods'_highest_and_lowest_ionisation_energies": [4e-15, 4.2e-15]}, "kT = 5 eV": {"value": 3.1e-14, "with_the_methods'_highest_and_lowest_ionisation_energies": [3.1e-14, 3.1e-14]}, "kT = 10 eV": {"value": 1.8e-13, "with_the_methods'_highest_and_lowest_ionisation_energies": [1.8e-13, 1.8e-13]}}, "on_G₀W₀'s_levels": {"G₀W₀_levels_[binding_eV,kinetic_eV,electrons,make-up]": [[9.9, 40.0, 2, "45% N 2p, 31% Cl 3p"], [10.5, 26.4, 2, "100% Cl 3p"], [11.2, 25.3, 6, "97% Cl 3p"], [12.0, 25.3, 4, "84% Cl 3p"], [12.0, 30.4, 2, "53% Cl 3p"], [12.9, 26.8, 6, "57% Cl 3p"], [13.3, 28.4, 2, "35% Cl 3p, 30% C 2p"], [13.4, 24.7, 2, "52% Cl 3p, 21% C 2p"], [13.6, 32.6, 2, "40% C 2p, 22% Cl 3p"], [13.8, 28.0, 2, "51% Cl 3p"], [14.0, 28.7, 4, "45% C 2p, 31% H 1s"], [14.2, 24.2, 2, "70% Cl 3p"], [15.2, 35.3, 2, "54% C 2p, 24% N 2p"], [15.4, 30.0, 4, "58% C 2p, 26% H 1s"], [17.0, 29.5, 2, "52% C 2p, 22% N 2p"], [17.5, 28.3, 2, "50% C 2p, 20% N 2p"], [19.8, 39.3, 2, "32% H 1s, 26% C 2s"], [21.8, 35.9, 2, "35% C 2s, 30% H 1s"], [23.7, 40.7, 2, "42% C 2s, 26% H 1s"], [24.2, 21.4, 2, "76% Cl 3s"], [24.3, 16.1, 4, "90% Cl 3s"], [24.9, 14.5, 2, "81% Cl 3s"], [25.0, 32.2, 2, "43% C 2s, 23% Cl 3s"], [28.6, 47.5, 2, "41% N 2s, 28% C 2s"], [47.6, 46.4, 6, "97% Ta 5p", "DFT's"], [82.1, 36.6, 2, "97% Ta 5s", "DFT's"], [280.7, 435.5, 8, "99% C 1s", "DFT's"], [393.6, 601.4, 2, "100% N 1s", "DFT's"]], "BEB_cross_section_Å²": {"10 eV": 0.00709, "12 eV": 0.739, "15 eV": 4.44, "20 eV": 12.1, "30 eV": 22.5, "50 eV": 30.6, "70 eV": 32.0, "100 eV": 30.9, "200 eV": 24.1, "500 eV": 13.9, "1000 eV": 8.38}, "its_peak": {"eV": 70, "Å²": 32.0}, "BEB_rate_coefficient_for_Maxwellian_electrons_m³_per_s": {"kT = 2 eV": 6.3e-16, "kT = 3 eV": 5.9e-15, "kT = 5 eV": 4.2e-14, "kT = 10 eV": 2.2e-13}, "agreement": "Its first level, at 9.94 eV, is 3% above ωB97M-V's vertical ionisation energy. Its peak is 16% above that on Hartree–Fock's levels, and its rate at kT = 3 eV is 47% above theirs."}, "in_ωB97M-V": {"dipole_moment_D": 4.96, "mean_polarisability_Å³": 23.7}, "atoms_in_ωB97X-D3(BJ)_Å": "Ta 0.000 0.000 0.000; Cl -0.217 -1.921 1.317; Cl 0.215 1.491 -1.789; Cl -2.181 -0.341 -0.698; Cl 2.169 -0.684 -0.431; C -0.025 3.757 1.188; C -0.833 2.476 1.351; N 0.017 1.273 1.402; C 0.878 1.094 2.584; C 0.082 0.815 3.852; H 0.623 3.948 2.057; H -0.707 4.615 1.085; H 0.602 3.703 0.286; H -1.527 2.363 0.505; H -1.455 2.502 2.260; H 1.511 1.990 2.692; H 1.561 0.257 2.380; H -0.555 -0.071 3.716; H 0.772 0.620 4.687; H -0.553 1.667 4.136", "run_times": ["ωB97X-D3(BJ) relaxations of a neutral species, with its vibrations, and its single points in four functionals and with spin–orbit coupling, and its ions at that structure, its Hartree–Fock orbitals and its dipole in small fields, in PySCF (20 atoms): 1,978 s on 16 vCPUs (AMD EPYC).", "ωB97X-D3(BJ) single points of a neutral and its cation, with the neutral's Hartree–Fock orbitals and G0W0 levels, in PySCF (20 atoms): 380 s on 16 vCPUs (AMD EPYC)."]}